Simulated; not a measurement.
{"formula": "Y6CuSb2", "space_group": "P-62m", "property": "Bader charges", "method": {"name": "r²SCAN+rVV10, with Bader's analysis of the density", "program": "our DFT code", "known_error": "In our tests on over 100 crystals, our DFT code's and VASP's mean charges of an element differed by 0.01 e in the median, and by about 0.3 e at most, in perchlorates, where our DFT code's match a calculation with all the electrons."}, "notes": ["Sites are numbered by element in the order of the structure's list, and are given only where an element's atoms differ by 0.05 e or more.", "A Bader charge is not an oxidation state: in a salt it's usually smaller, and in an alloy it also counts how the atoms share the space.", "Our own script averages the atoms' charges, and gives any maximum of the density on a bond between two like atoms of a non-metal or metalloid to those atoms.", "Electrons between the atoms, as in an electride, count as an atom's unless the density has a maximum there.", "The values leave out spin–orbit coupling.", "The remaining notes are on the crystal's structure and ground state.", "r²SCAN+rVV10 can give a metal moments that are too large, or that the real one lacks, and can choose the wrong order."], "structure": {"cell": {"a": 8.262, "c": 4.138}, "sites": [["Y", "3f", 0.4084, 0, 0], ["Y", "3g", 0.7591, 0, 0.5], ["Cu", "1a", 0, 0, 0], ["Sb", "2d", "1/3", "2/3", 0.5]], "relaxed_in": "r²SCAN+rVV10", "starting_structure": "a calculated one from the Alexandria database"}, "values": {"mean_charges_e": {"Y": 1.2, "Cu": -2.73, "Sb": -2.23}, "charges_of_unlike_sites_e": {"Y1": 1.24, "Y2": 1.16}, "mean_basin_volumes_Å3": {"Y": 20.8, "Cu": 35.0, "Sb": 42.4}}, "ground_state": {"method": "r²SCAN+rVV10", "program": "our DFT code", "energy_above_hull_meV_per_atom": 0, "magnetic_order": "ferromagnetic"}, "run_times": {"this_property": ["Our DFT code, r²SCAN+rVV10 single point with Bader charges (9 atoms, 432 k-points, spin-polarised): 57 s on 16 vCPUs (AMD EPYC)."]}}